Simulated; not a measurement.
{"formula": "K4V(CN)6", "space_group": "P2_1/c", "property": "effective masses", "method": {"name": "r²SCAN without spin–orbit coupling or phonons, as the bare bands' conductivity masses, averaged over each edge's carriers at 300 K", "program": "The DFT code and BoltzTraP2 26.3.1", "known_error": "We have no test on magnets or on bands as narrow as its holes', whose masses depend strongly on the functional, and whose real carriers often hop as small polarons."}, "notes": ["A carrier's mass is the harmonic mean over directions.", "The distance to the next band is the least at one k-point, among the states within 0.1 eV of the edge.", "A density-of-states mass is that of one band with both spins which would hold as many carriers.", "The moments are held in their order, which a real crystal may have lost at 300 K. Another order, even of nearly the same energy, can halve or double a heavy mass.", "Values are capped at 50 mₑ. A heavier mass is only rough, and the interpolation's noise can make it far too light.", "Coordinates of k are in the reciprocal axes of the conventional cell.", "The remaining notes are on the crystal's structure and ground state.", "r²SCAN can choose the wrong magnetic order, or give one to a crystal that really has none."], "caution": "Some of these results are doubtful; see the notes after them.", "values": {"electron_mass_mₑ": 2.4, "electron_masses_by_direction_mₑ": {"at 2° from c": 1.1, "at 2° from the normal to the bc plane": 3.0, "along b": "over 50"}, "electron_density_of_states_mass_mₑ": 1.5, "effective_density_of_conduction_states_at_300_K_per_cm3": 4.6e+19, "conduction_bottom_at": "zone-boundary point k = (0.5, 0.5, 0)", "distance_to_the_next_conduction_band_of_its_spin_eV": 0.05, "distance_to_the_conduction_bottom_of_the_other_spin_eV": 0.08, "hole_mass_mₑ": "over 50", "hole_masses_by_direction_mₑ": {"at 2° from c": 47, "at 2° from the normal to the bc plane": "over 50", "along b": "over 50"}, "hole_density_of_states_mass_mₑ": 22, "effective_density_of_valence_states_at_300_K_per_cm3": 2.6e+21, "valence_top_at": "zone-boundary point k = (0, 0, 0.5)", "distance_to_the_next_valence_band_of_its_spin_eV": 0.0, "distance_to_the_valence_top_of_the_other_spin_eV": 0.01}, "structure": {"cell": {"a": 7.475, "b": 21.444, "c": 8.517, "beta": 106.53}, "sites": [["K", "4e", 0.196, 0.2488, 0.1749], ["K", "4e", 0.2243, 0.0487, 0.9325], ["K", "4e", 0.2303, 0.046, 0.4315], ["K", "4e", 0.3022, 0.6387, 0.2018], ["V", "4e", 0.321, 0.6252, 0.7044], ["C", "4e", 0.1323, 0.5942, 0.8329], ["C", "4e", 0.1351, 0.5922, 0.4831], ["C", "4e", 0.171, 0.7108, 0.6663], ["C", "4e", 0.4522, 0.5358, 0.7358], ["C", "4e", 0.4908, 0.1567, 0.9247], ["C", "4e", 0.4932, 0.1562, 0.5706], ["N", "4e", 0.0265, 0.5767, 0.9015], ["N", "4e", 0.032, 0.5721, 0.3635], ["N", "4e", 0.0779, 0.7444, 0.1433], ["N", "4e", 0.3854, 0.1708, 0.9972], ["N", "4e", 0.3913, 0.1699, 0.4435], ["N", "4e", 0.4785, 0.5138, 0.2488]], "relaxed_in": "r²SCAN", "starting_structure": "a calculated one from the Materials Cloud three-dimensional crystals database, as copied in the data set Massive Atomic Diversity"}, "ground_state": {"method": "r²SCAN", "program": "dft", "energy_above_hull_meV_per_atom": 122, "magnetic_order": "ferrimagnetic", "kind_of_order_is_decided_in_this_method": false}, "notes_on_the_results": {"notes": ["Electrons, whose edge lies at the zone-boundary point k = (0.5, 0.5, 0): 1.11 mₑ at 2° from c, 2.99 at 2° from the normal to the bc plane and 15000 along b, with a harmonic mean of 2.44. Their density-of-states mass, that of one band with both spins which would hold as many carriers as all their valleys do, is 1.51 mₑ. At the edge's own wavevector, the next band of its spin lies 0.07 eV higher. Among the states within 0.1 eV of the edge, that vertical distance falls to about 0.05 eV. The other spin's edge lies about 0.08 eV higher.", "Holes, whose edge lies at the zone-boundary point k = (0, 0, 0.5): 46.9 mₑ at 2° from c, 120 at 2° from the normal to the bc plane and 12000 along b, with a harmonic mean of 100. Their density-of-states mass, that of one band with both spins which would hold as many carriers as all their valleys do, is 22.1 mₑ. At the edge's own wavevector, the next band of its spin lies 0.01 eV lower. Among the states within 0.1 eV of the edge, that vertical distance falls to zero. The other spin's edge lies about 0.01 eV lower.", "The gap of these bands, 1.73 eV, is well under HSE06's, 2.93, but HSE06 can overstate the gaps of such compounds, so either may be the nearer.", "The remaining notes are on the crystal's structure and ground state.", "The magnetic order is undecided, since the lowest states are too close to rank with confidence.", "The gap depends on the order: in r²SCAN and on the same k-points, another state, with opposed spins and no net moment, has a gap that is 0.18 eV wider.", "Without a U, the gap in r²SCAN of a compound with moments on an open d shell can be several times too narrow."]}, "run_times": {"this_property": ["r²SCAN single point with band energies, 6 runs (68 atoms, 32 k-points, spin-polarised): from 1.8 min (bands at 1 k-point) to 34 min (bands at 320 k-points) on 16 vCPUs, summing to 96 min.", "BoltzTraP2, band interpolation and Boltzmann transport (68 atoms, 24 bands, 354 irreducible k-points): 5 s on 4 vCPUs (AMD EPYC).", "Together these used 26 vCPU-hours."]}}